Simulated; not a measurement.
{"formula": "Y3Mg3CuAgGa", "space_group": "P-6", "property": "optical response and colour of a metal", "method": {"name": "r²SCAN", "program": "dft", "known_error": "In our tests on 21 metals, its reflectance near 633 nm missed the measured one by 4 percentage points in the median, but by 19 to 28 in copper, TiN and AuAl₂, and in an earlier test by 38 in VN."}, "notes": ["The spectrum is that of independent particles, without local fields or spin–orbit coupling. The free electrons' damping isn't calculated, but taken as 0.1 eV. The transitions between bands are smeared by 0.1 eV, and their lifetimes, which would smooth peaks and dips, are left out.", "A reflectance is a flat surface's at normal incidence, and the colour is that of its mirror reflection in daylight. They and ε are means over polarisations. The film is free-standing and has that mean ε, and the sunlight is AM1.5G. The sphere is far smaller than the wavelength, and a value for a range is a mean over photon energy.", "The lowest plasmon is taken as the first energy at which ε₁ rises through zero with an ε₂ under 2, or under 5 if that zero is sharp. The strongest peak of energy loss can lie far higher. Over 8 eV ε₁ often grazes zero, so the plasmon can be many eV wide, and another zero could have counted. Its energy hasn't been tested against measurement."], "values": {"unscreened_plasma_energy_of_free_electrons_eV": 3.05, "least_unscreened_plasma_energy_over_polarisations_eV": 2.62, "polarisation_of_plasmon_and_onset": "along c", "lowest_plasmon_eV": 12.26, "interband_onset_eV": null, "reflectance_percent": {"450 nm": 58, "550 nm": 65, "633 nm": 63, "650 nm": 63}, "permittivity_at_633_nm": {"ε1": -8.5, "ε2": 19}, "interband_ε2": {"0.5 eV": 74, "0.75 eV": 60, "1 eV": 36, "1.25 eV": 25, "1.5 eV": 24, "2 eV": 18, "3 eV": 6.7, "5 eV": 6.0}, "plasmonic_quality_−ε1/ε2_at_633_nm": 0.45, "colour_CIELAB": {"L*": 84, "a*": -4, "b*": 5, "C*": 7}, "sunlight_absorbed_by_an_opaque_piece_percent": 36, "daylight_through_a_10_nm_film_percent": 27, "width_of_hyperbolic_range_eV": 0.0, "absorption_of_a_small_sphere_in_water_um2_per_um3": {"400 to 700 nm": 24, "700 to 1350 nm": 5.4}, "mean_interband_ε2_from_800_to_2500_nm": 40}, "structure": {"cell": {"a": 7.364, "c": 4.308}, "sites": [["Y", "3j", 0.4152, 0.0096, 0], ["Mg", "3k", 0.2392, 0.2384, 0.5], ["Cu", "1a", 0, 0, 0], ["Ag", "1d", "1/3", "2/3", 0.5], ["Ga", "1f", "2/3", "1/3", 0.5]], "relaxed_in": "r²SCAN", "starting_structure": "a calculated one from the Open Quantum Materials Database"}, "ground_state": {"method": "r²SCAN", "program": "dft", "energy_above_hull_meV_per_atom": 13, "magnetic_order": "none"}, "notes_on_the_results": {"notes": ["The free electrons' plasma energy is 3.05 eV (2.6 across c and 3.8 along c). The plasmon is given for light polarised along c, where the crystal conducts best. That polarisation's ε₁ first rises through zero at 3.33 eV, but with an ε₂ of 4.8 that is too damped to count as a plasmon. With such a loss a zero counts only if its width is under a fifth of its energy, and this one's width is 0.73 eV. The lowest zero that is sharp, or has little loss, is the plasmon at 12.26 eV.", "Up to 8 eV, the mean ε₂ of the transitions between bands has a local peak of 6.7 at 4.6 eV. For light polarised along c, the ε₂ of the transitions between bands is already over 1 at 0.3 eV, the lowest energy that is looked at, so no onset is given. A clear window, in which it stays under 1 just above the plasmon, is looked for only where the plasmon lies under 5 eV.", "At 633 nm, depending on the polarisation, it reflects 65% across c and 59% along c, a contrast of 6 points.", "Between 0.5 and 5 eV, a small sphere of it in water absorbs with its most prominent peak at 3.84 eV, where its cross-section for each volume is 83 μm² per μm³ and ε is −2.4 + 3.9i for the polarisation that absorbs most. The sphere's plasmon needs ε₁ near −3.5 and a small ε₂.", "From 3.33 eV to 3.69 eV, ε₁ is negative for one polarisation and positive for another, and that is the widest of several such stretches. But to count as hyperbolic it has to be larger in size than ε₂ in both, and no such range is 0.05 eV wide. Within that stretch it comes nearest at 3.52 eV, where ε is −3.6 + 5.9i across c and 2.4 + 6.6i along c."]}, "run_times": {"this_property": ["r²SCAN single point with independent-particle optics (9 atoms, 360 k-points, 132 bands, k·p interpolation between the k-points): 1.7 min on 4 vCPUs (AMD EPYC)."]}}